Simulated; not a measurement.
{"formula": "Ba2IrGa2", "space_group": "R-3m", "property": "electric field gradients and quadrupole couplings", "method": {"name": "r²SCAN+rVV10", "program": "dft", "known_error": "These runs use the DFT code's usual PAW data, as the ground state did."}, "notes": ["The gradients are for atoms at rest. Vzz is the tensor's principal value of largest size. A coupling is the size of eQVzz/h, for the isotope's tabulated quadrupole moment Q (Stone, IAEA, INDC(NDS)-0833, 2021).", "Spin–orbit coupling is left out, which can move the gradients at and beside Ir. In our tests it moved some heavy elements' by next to nothing, and Bi's in Bi₂Se₃ by over half.", "The gradients are those of the magnetic state, whose order, uneven filling of the orbitals or slight distortion can give a site a gradient or an asymmetry that the structure's symmetry forbids. Where it makes a site's atoms differ, the largest is given. An NQR line leaves out the hyperfine field of that order, which would split it.", "The remaining notes are on the crystal's structure and ground state.", "r²SCAN+rVV10 can give a metal moments that are too large, or that the real one lacks, and can choose the wrong order."], "caution": "Some of these results are doubtful; see the notes after them.", "structure": {"cell": {"a": 4.291, "c": 29.159}, "sites": [["Ba", "6c", 0, 0, 0.4309], ["Ir", "3a", 0, 0, 0], ["Ga", "6c", 0, 0, 0.3121]], "relaxed_in": "r²SCAN+rVV10", "starting_structure": "a calculated one from the Alexandria database"}, "values": {"sites": {"Ba": {"Vzz_1e21_V_per_m2": -3.53, "asymmetry": 0.0, "isotope": "137Ba", "quadrupole_coupling_size_MHz": 20.1, "highest_NQR_line_MHz": 10.1}, "Ir": {"Vzz_1e21_V_per_m2": 11.0, "asymmetry": 0.0, "Vzz_axis": "along c", "isotope": "191Ir", "quadrupole_coupling_size_MHz": 216, "highest_NQR_line_MHz": 108}, "Ga": {"Vzz_1e21_V_per_m2": 9.5, "asymmetry": 0.0, "isotope": "69Ga", "quadrupole_coupling_size_MHz": 39.3, "highest_NQR_line_MHz": 19.6}}}, "ground_state": {"method": "r²SCAN+rVV10", "program": "dft", "energy_above_hull_meV_per_atom": 66, "magnetic_order": "antiferromagnetic"}, "notes_on_the_results": {"notes": ["The gradient at Ir is less sure than the known error says.", "At Ba and Ga, a coarser mesh of k-points may change the gradient by up to a quarter, or by 0.04 × 10²¹ V/m² where it is small.", "The remaining notes are on the crystal's structure and ground state.", "The crystal's strongest bonds, judged by their lengths, formed layers before its relaxation, and now form a three-dimensional network."]}, "run_times": {"this_property": ["r²SCAN+rVV10 single point with electric field gradients (10 atoms, 1,600 k-points, spin-polarised): 53 s on 16 vCPUs (Intel Xeon).", "r²SCAN+rVV10 single point with electric field gradients on a coarser k-mesh as a check (10 atoms, 675 k-points, spin-polarised): 4.3 min on 4 vCPUs (Intel Xeon).", "Together these used 31 vCPU-minutes."]}}